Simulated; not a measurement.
{"formula": "Fe3(PO4)2", "space_group": "P2_1/c", "property": "orbital make-up of the electronic states", "method": {"name": "r²SCAN+U (U = 2.5 eV on Fe), with Löwdin's projections of the states", "program": "our DFT code", "known_error": "In our tests on eleven compounds of Cr to Ni, VASP's U, which acts on other orbitals than our DFT code's, gave the d states 1 to 9 points more of the valence edge, in one made the lowest empty state another band's, and moved the d states' centre up by up to 0.4 eV and the anion's p down by up to 0.6 in the five where those were compared, while another choice of orbitals often changes a share by 10 to 60% of itself."}, "notes": ["Our DFT code projects the states on free atoms' orbitals, made orthogonal by Löwdin's method, and our own script averages over energy, so counts and shares are approximate.", "A shell's centre is the mean energy of the middle 80% of its filled states, over all its element's atoms, and its marks are the means around their 10% and 90% points. Its count includes its share of the bonds, so a formally empty shell has one too.", "What a shell has below the lowest energy that is counted, as in the 2s bands of N, O and F, is left out, so its count can be short.", "Energies are from the valence-band top, and states are counted down to −12 eV. A shell may have gaps between its marks, so its centre is a mean and needn't be a level. Weight in a distant band can pull a mark far out, and the centre too.", "The U lowers the filled states of the shell that it acts on and raises the empty ones, so these figures depend on its size.", "The shares of the highest filled and the lowest empty state are means over any states that are degenerate with them. Those within 0.3 eV can differ, since a flatter band nearby can outweigh that state.", "The remaining notes are on the crystal's structure and ground state.", "A real form can lie above another if it is made at high pressure or temperature. DFT can also misrank two forms, as r²SCAN puts rutile above anatase, and hcp Co above bcc.", "In our tests on oxides, the gap in r²SCAN with a U missed measured ones by 0.5 eV on average, and was about as often too wide as too narrow.", "r²SCAN+U can choose the wrong magnetic order, or give one to a crystal that really has none."], "caution": "Some of these results are doubtful; see the notes after them.", "values": {"filled_shells": {"Fe 3d": {"electrons_per_atom": 6.2, "centre_eV": -3.26, "lower_mark_eV": -6.1, "upper_mark_eV": -0.3}, "P 3p": {"electrons_per_atom": 1.0, "centre_eV": -6.74, "lower_mark_eV": -7.8, "upper_mark_eV": -3.8}, "O 2p": {"electrons_per_atom": 5.1, "centre_eV": -4.53, "lower_mark_eV": -7.9, "upper_mark_eV": -1.9}}, "shares_within_0.3_eV_of_the_valence_band_top_percent": {"Fe 3d": 91, "O 2p": 7, "the rest": 1}, "shares_within_0.3_eV_of_the_conduction_band_bottom_percent": {"Fe 3d": 42, "O 2p": 4, "P 3p": 1, "the rest": 54}, "shares_of_the_highest_filled_state_percent": {"Fe 3d": 84, "O 2p": 14, "the rest": 2}, "shares_of_the_lowest_empty_state_percent": {"Fe 3d": 25, "O 2p": 2, "P 3p": 1, "the rest": 72}}, "structure": {"cell": {"a": 8.893, "b": 11.179, "c": 6.181, "beta": 99.75}, "sites": [["Fe", "4e", 0.0717, 0.1169, 0.1283], ["Fe", "4e", 0.2749, 0.0859, 0.6677], ["Fe", "4e", 0.3621, 0.6931, 0.6179], ["P", "4e", 0.0939, 0.6348, 0.891], ["P", "4e", 0.3966, 0.0877, 0.1946], ["O", "4e", 0.0561, 0.2057, 0.6079], ["O", "4e", 0.0746, 0.5617, 0.6746], ["O", "4e", 0.1317, 0.5607, 0.0982], ["O", "4e", 0.2254, 0.7235, 0.8739], ["O", "4e", 0.2747, 0.0878, 0.9832], ["O", "4e", 0.3023, 0.126, 0.3704], ["O", "4e", 0.4663, 0.5385, 0.7378], ["O", "4e", 0.479, 0.6791, 0.3257]], "relaxed_in": "r²SCAN+U (U = 2.5 eV on Fe)", "starting_structure": "a measured one from the Crystallography Open Database"}, "ground_state": {"method": "r²SCAN+U", "program": "our DFT code", "energy_above_hull_meV_per_atom": 15, "magnetic_order": "ferrimagnetic"}, "notes_on_the_results": {"notes": ["The rest of the states lies in shells that aren't named, such as most elements' outer s, or in no orbital, as between the atoms. At the conduction-band bottom it is so large that the named shells are a poor description. Most metals' empty p shells aren't projected on, so their neighbours' counts and shares take in part of that weight.", "The remaining notes are on the crystal's structure and ground state.", "The crystal lies 15 meV per atom above another structure of this formula, a measured one (COD 9017503) in space group P2_1/c too but with its atoms arranged differently.", "Its opposed Fe moments are equal, as in an antiferromagnet, and it counts as ferrimagnetic only because no symmetry relates their sites.", "The electrons with a U may settle in several states, and this is the lowest that a search found in this cell."]}, "run_times": {"this_property": ["Our DFT code, r²SCAN+U single point with density of states (52 atoms, 36 k-points, 315-point k-mesh for the density of states, spin-polarised): 9.2 min on 16 vCPUs (AMD EPYC)."]}}